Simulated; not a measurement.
{"formula": "SiC", "space_group": "P6_3mc", "property": "vacancy", "of": {"defect": "C vacancy", "site": ["C", "2b", "1/3", "2/3", 0.3594], "charge": 0}, "method": {"name": "r²SCAN supercell, relaxed in a fixed cell", "program": "dft", "known_error": "In 25 pure metals the vacancy's energy was 0.3 eV from the measured one on average and up to 1.1 eV off, and five vacancies other than O's in compounds with a gap were 0.2 to 1.1 eV too low; no alloy or metallic compound was checked, and of magnetic compounds only two oxides, whose O vacancies were 0.3 and 0.9 eV too high."}, "notes": ["It is in a supercell of 288 atoms that repeats every 9.2 Å.", "In the compound the chemical potential of C is at most its element's, and wherever it is lower, the vacancy costs less by as much.", "Only the neutral defect was calculated, though in a crystal with a gap a charged one may cost less.", "An element's sites are numbered in the order in which the structure lists them.", "The remaining notes are on the crystal's structure and ground state.", "The gap in r²SCAN is typically 20 to 30% too narrow, by our tests."], "caution": "The crystal's structure or ground state is in some doubt; see the notes after the results.", "values": {"formation_energy_with_its_atom_put_in_its_element_eV": 4.9, "the_same_with_no_atom_moved_eV": 5.18, "element_as": "graphite (space group P6_3/mmc)", "change_of_net_moment_muB": 0.0}, "structure": {"cell": {"a": 3.078, "c": 40.289}, "sites": [["Si", "2a", 0, 0, 0], ["Si", "2a", 0, 0, 0.125], ["Si", "2a", 0, 0, 0.2501], ["Si", "2b", "1/3", "2/3", 0.0625], ["Si", "2b", "1/3", "2/3", 0.3125], ["Si", "2b", "1/3", "2/3", 0.4376], ["Si", "2b", "1/3", "2/3", 0.6876], ["Si", "2b", "1/3", "2/3", 0.8751], ["C", "2a", 0, 0, 0.0469], ["C", "2a", 0, 0, 0.1719], ["C", "2a", 0, 0, 0.297], ["C", "2b", "1/3", "2/3", 0.1095], ["C", "2b", "1/3", "2/3", 0.3594], ["C", "2b", "1/3", "2/3", 0.4844], ["C", "2b", "1/3", "2/3", 0.7346], ["C", "2b", "1/3", "2/3", 0.9221]], "relaxed_in": "r²SCAN", "starting_structure": "a calculated one from the Materials Project"}, "ground_state": {"method": "r²SCAN", "program": "dft", "energy_above_hull_meV_per_atom": 0, "magnetic_order": "none"}, "notes_on_the_results": {"notes": ["Of the sites that DFT relaxed, the cheapest is C5. The energy with no atom moved is rough, since it adds the gain by relaxing as found on the relaxation's coarser k-points.", "Relaxing moves the nearest atoms: 4 Si by up to 0.11 Å inwards.", "The crystal's gap in r²SCAN is 2.34 eV, and the vacancy leaves 2.0 electrons in it, about 1.1 eV above the valence band (from 0.9 to 1.4 eV in this cell).", "A learned potential (PET-OMat) gave DFT its first guesses, and found no other low minimum by pushing the atoms around this vacancy. DFT also started with the vacancy's four neighbours drawn together in two pairs. That gave the lowest form. In it the two shortest distances between those neighbours are 2.69 to 2.87 Å and the other four 3.09 to 3.18 Å, against 3.08 Å in the crystal. Such a search can miss a still lower form. Also relaxed: C1 from a starting structure with its neighbours drawn together in pairs, at the same energy (its largest move is Si's 0.24 Å and its highest filled level lies about 1.1 eV above the valence band); C2 from a starting structure with its neighbours drawn together in pairs, 0.02 eV higher (its largest move is Si's 0.25 Å and its highest filled level lies about 1.1 eV above the valence band); C6 from a starting structure with its neighbours drawn together in pairs, 0.06 eV higher (its largest move is Si's 0.24 Å and its highest filled level lies about 1.1 eV above the valence band); C3 from a starting structure with its neighbours drawn together in pairs, 0.06 eV higher; C8 from a starting structure with its neighbours drawn together in pairs, 0.13 eV higher; C7 from a starting structure with its neighbours drawn together in pairs, 0.14 eV higher; C4 from a starting structure with its neighbours drawn together in pairs, 0.14 eV higher; C1 from its first guess, 0.17 eV higher; C2 from its first guess, 0.20 eV higher; C6 from its first guess, 0.24 eV higher; C8 from its first guess, 0.24 eV higher; C7 from its first guess, 0.24 eV higher; and 3 more. Part of that comparison is only on the relaxation's coarser k-points.", "The remaining notes are on the crystal's structure and ground state.", "One structure of this formula that might lie lower, SiC (a second form in space group R3m, with 98 atoms in its primitive cell), went uncalculated, so the energy above the hull may be too low."]}, "run_times": {"this_property": ["Choice of a supercell: 2 s on 16 vCPUs (AMD EPYC).", "The learned potential PET-OMat, relaxations of a supercell with a vacancy (287 atoms, 8 defect positions): 3.8 min on 16 vCPUs (AMD EPYC).", "r²SCAN relaxation in a fixed cell, 27 runs (4 k-points): from 59 s (287 atoms, 5 steps) to 9.2 min (287 atoms, 8 steps) on 16 vCPUs, summing to 74 min.", "r²SCAN single point, 57 runs (287 atoms): from 70 s to 5.7 min (both of those: 4 k-points, spin-polarised) on 16 vCPUs, summing to 2.2 h.", "r²SCAN single point, 3 runs: from 12 s (32 atoms, 36 k-points) to 2.6 min (287 atoms, 4 k-points) on 4 vCPUs, summing to 3.1 min.", "Together these used 56 vCPU-hours.", "Its runs, timed or not, include those on the perfect crystal, but not any shared ones behind its element's energy."]}}